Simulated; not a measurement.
{"material": "amorphous SiO₂/largely crystalline HfO₂ with an oxide layer of 75% P and 25% Al", "family": "dipole layers between amorphous silica and largely crystalline hafnia", "design": {"dopant": "P", "codopant": "Al", "share": 25}, "added_cations_1e14_per_cm2": {"Al": 1.81, "P": 5.44}, "method": "Learned potentials made this structure. NEP89 quenched the two films, and PET-MAD relaxed them, and then, with every mass set to 25 u, melted the middle of the stack at 5000 K, held it at 3200 K for 4.5 ps, cooled it to 1400 K in 9 ps and then to 100 K, and relaxed it. r²SCAN at 500 eV (PAW, Γ point, dipole correction) then relaxed it for up to 12 steps, towards 0.12 eV/Å. Atoms tagged 0 stayed where the potentials put them, and those tagged 2 moved as one body. The undoped stacks' and crystalline oxides' values were calculated beforehand in the DFT code, with the same PAW files. A threshold shift is the vacuum step of a blank, which is the same stack with a layer of HfO₂, less this stack's. In trials with P alone, no chain of bonds joined the silica to the hafnia in 3 of 16 cells. The shift of such a cell is that of two separate faces with the oxide between them, and not of a bonded gate stack.", "check_against_measurements": "This method missed its check: for six elements, differences between mean shifts were 0.32 V off, where 0.25 was allowed and predicting no change gives 0.44. That supports a large change's direction, and not its size. The other quantities are unchecked. Measured with Al alone, in other stacks: +40 mV for each 10¹⁴/cm² (Suarez-Segovia et al., IEEE Electron Device Letters), and +0.12 V for 0.56 nm of its oxide (Zheng et al., IEEE Transactions on Electron Devices, 2022). No measured shift was compared for P.", "limits": "There is no silicon channel, gate metal or fixed charge, and the layer was put at the interface by hand. The potentials have no explicit long-range electrostatics. PET-MAD's energies favour large dipoles more than r²SCAN's do, so it probably exaggerates differences between layers. The slab's free faces can set its gap. The melt's height is fixed by an assumed volume for each oxide, which the added thickness mostly repeats.", "note": "This is one small glass. Its step scatters from glass to glass by 0.6 to 1.2 V, depending on the layer, so only the mean of many is a prediction. A state's shares are as the DFT code divides it among the atoms, and another division would give other shares.", "zero_of_the_shifts": "The blank only adds HfO₂ to HfO₂, which should shift nothing, yet its vacuum step lies 0.26 ± 0.05 V from that of the stack with no layer, for an unknown cause. So the zero of these shifts is unsure by about that much, and those from the blank were mostly more negative than the measured ones.", "threshold_shift_of_all_cells_V": {"mean": -0.291, "standard_error": 0.093, "cells": 126, "mean_from_the_stack_with_no_layer": -0.027}, "r2SCAN": {"vacuum_step_hafnia_less_silica_eV": 1.002, "slab_gap_eV": 3.034, "highest_filled_state_shares": {"O": 0.95, "Si": 0.0, "Hf": 0.05, "Al": 0.0, "P": 0.0}, "lowest_empty_state_shares": {"O": 0.74, "Si": 0.25, "Hf": 0.0, "Al": 0.01, "P": 0.0}, "threshold_shift_V": -2.384, "largest_force_left_eV_per_angstrom": 0.1, "dopants": {"Al": {"effective_coordination_number": 4.25, "oxygen_bond_angstrom": 1.786, "share_of_its_oxygens_on_Si": 0.44, "share_of_its_oxygens_on_Hf": 0.33}, "P": {"effective_coordination_number": 3.91, "oxygen_bond_angstrom": 1.533, "share_of_its_oxygens_on_Si": 0.09, "share_of_its_oxygens_on_Hf": 0.68}}, "Si_O_Si_bridges": 45, "oxygens_on_one_Si": 6, "O_O_bonds": 0}, "structure_from_the_learned_potentials": {"cell_angstrom": [10.5, 10.5, 30.0], "elements": "O O O O O O O O Si O Si O O O Si O Si O O Si O Si O O Si Si Si O O O Si O O O Si O Si O O O Si O O O O O O O O Si Si Si Si O Si O O O O Si O O Si O Si O Si O O O Si Si Hf O O Hf Hf O O O O Hf O O O O O Hf O Hf O O O O Hf O O Hf O Hf O Hf O O O O O O Hf O O O O Hf Hf Hf O Hf O O Hf O O O Hf O Hf O O O Hf Hf O O Hf O Hf O O O Hf O Hf O O O O Al O P Al P O P P O O O O O P O O O O O O O O P", "tags": "00101010110110110010100000011110010101010110100010100010111100111010101121212222121221211112112121121212221122221211212211212212212211211112121111111111111111111111111111", "positions_angstrom": [[5.346, 7.885, 5.539], [6.791, 5.822, 5.94], [5.952, 0.542, 10.0], [0.037, 2.566, 6.755], [5.965, 6.341, 11.773], [3.437, 4.273, 8.174], [8.547, 5.583, 12.092], [1.665, 0.792, 5.787], [3.742, 8.956, 11.358], [6.545, 3.957, 12.5], [1.586, 2.216, 6.549], [7.249, 4.842, 9.982], [0.214, 9.226, 10.562], [2.336, 8.826, 7.285], [7.159, 10.213, 9.344], [1.718, 3.278, 10.044], [7.77, 0.373, 6.388], [4.191, 5.452, 5.915], [4.475, 6.505, 13.999], [1.474, 7.513, 7.762], [5.3, 1.726, 12.209], [8.383, 5.905, 6.209], [7.542, 0.557, 7.983], [5.347, 9.317, 7.735], [9.937, 8.491, 5.999], [5.214, 8.133, 8.85], [2.143, 9.734, 5.924], [0.237, 4.056, 12.082], [4.83, 8.607, 12.492], [4.103, 8.196, 9.966], [9.805, 10.445, 11.101], [5.153, 6.782, 7.935], [8.458, 3.424, 8.074], [1.964, 2.509, 12.663], [2.932, 2.97, 8.989], [3.63, 0.047, 11.114], [5.375, 6.476, 6.338], [6.885, 7.592, 13.891], [8.534, 5.994, 7.834], [2.318, 8.323, 11.758], [9.028, 3.075, 6.576], [7.935, 1.808, 12.921], [9.853, 4.95, 9.847], [8.937, 9.77, 6.088], [0.34, 6.705, 11.587], [9.098, 7.178, 5.462], [3.725, 9.862, 5.483], [1.899, 6.135, 6.982], [8.481, 10.455, 10.228], [8.52, 4.809, 8.944], [5.607, 7.294, 13.04], [2.922, 4.879, 6.743], [5.168, 9.394, 6.107], [10.449, 7.977, 7.453], [8.476, 0.476, 13.669], [0.84, 8.941, 5.22], [6.711, 8.608, 9.486], [0.09, 1.392, 11.02], [9.395, 10.145, 12.638], [1.034, 2.651, 11.355], [6.382, 10.398, 5.674], [2.355, 1.893, 7.935], [1.093, 7.898, 10.79], [4.123, 2.369, 9.888], [6.435, 2.46, 13.089], [8.192, 1.866, 5.879], [4.749, 1.195, 10.803], [2.261, 3.598, 5.951], [1.575, 7.305, 9.361], [8.988, 4.465, 5.724], [9.975, 5.379, 11.397], [7.058, 5.164, 11.573], [4.028, 2.43, 24.355], [9.239, 0.554, 20.534], [2.739, 4.183, 24.725], [6.272, 8.064, 18.006], [1.363, 4.182, 23.255], [0.24, 9.432, 22.959], [8.02, 5.925, 22.764], [8.015, 9.427, 22.764], [5.007, 6.712, 18.608], [4.025, 9.43, 24.356], [7.45, 2.304, 19.235], [5.494, 5.931, 22.957], [5.179, 7.68, 24.776], [9.534, 4.569, 20.744], [2.767, 9.43, 22.772], [7.273, 3.302, 17.515], [2.705, 3.967, 18.945], [2.727, 2.502, 20.691], [9.37, 5.561, 15.547], [7.985, 7.679, 24.716], [4.522, 2.036, 20.263], [0.063, 6.528, 19.197], [1.362, 7.683, 23.257], [10.406, 2.604, 19.401], [2.734, 0.68, 24.727], [5.838, 0.948, 19.369], [8.038, 7.466, 18.959], [4.03, 5.93, 24.353], [1.581, 0.908, 20.917], [6.614, 4.182, 23.25], [7.044, 4.216, 21.064], [10.425, 7.683, 24.78], [5.181, 4.181, 24.778], [2.737, 7.683, 24.728], [7.767, 0.951, 16.687], [1.582, 4.106, 21.149], [9.273, 9.43, 24.348], [2.77, 5.934, 22.772], [0.243, 2.432, 22.959], [5.489, 9.432, 22.96], [3.527, 5.093, 15.859], [9.275, 2.431, 24.349], [5.798, 0.707, 15.855], [0.343, 0.58, 19.338], [5.176, 0.682, 24.78], [4.006, 5.16, 17.904], [7.983, 0.683, 24.713], [10.424, 0.681, 24.777], [9.106, 6.559, 17.421], [6.907, 9.722, 18.982], [7.986, 4.184, 24.726], [6.832, 7.644, 21.144], [6.606, 0.682, 23.248], [8.017, 2.439, 22.765], [7.978, 9.33, 20.679], [0.246, 5.933, 22.964], [10.428, 4.18, 24.779], [6.73, 0.482, 21.148], [1.36, 0.682, 23.255], [9.275, 5.929, 24.351], [5.674, 1.796, 17.496], [8.239, 4.959, 18.375], [6.609, 7.682, 23.247], [0.199, 9.008, 19.359], [0.644, 4.476, 19.416], [7.404, 7.178, 16.527], [2.486, 6.657, 17.742], [2.768, 2.428, 22.773], [7.963, 5.952, 20.61], [5.491, 2.432, 22.959], [8.629, 2.728, 20.787], [0.259, 4.648, 17.308], [10.136, 0.483, 17.364], [8.904, 3.234, 16.268], [9.523, 0.784, 14.924], [7.293, 8.549, 15.282], [2.238, 0.734, 18.256], [9.081, 0.226, 16.33], [1.371, 3.882, 13.563], [10.008, 4.253, 16.006], [0.395, 7.593, 16.69], [3.229, 10.359, 17.523], [0.245, 7.731, 20.211], [2.385, 9.065, 17.05], [2.309, 5.351, 13.696], [9.446, 7.707, 21.062], [5.919, 9.179, 16.272], [2.493, 7.313, 15.296], [1.881, 7.615, 16.774], [5.992, 2.292, 14.628], [3.75, 0.433, 16.208], [1.465, 7.568, 21.037], [0.494, 3.639, 15.008], [5.684, 4.375, 17.353], [8.797, 9.228, 16.139], [7.198, 10.214, 14.317], [4.376, 9.935, 18.451], [3.223, 6.017, 14.719]]}, "structure_after_r2SCAN": {"cell_angstrom": [10.5, 10.5, 30.0], "elements": "O O O O O O O O Si O Si O O O Si O Si O O Si O Si O O Si Si Si O O O Si O O O Si O Si O O O Si O O O O O O O O Si Si Si Si O Si O O O O Si O O Si O Si O Si O O O Si Si Hf O O Hf Hf O O O O Hf O O O O O Hf O Hf O O O O Hf O O Hf O Hf O Hf O O O O O O Hf O O O O Hf Hf Hf O Hf O O Hf O O O Hf O Hf O O O Hf Hf O O Hf O Hf O O O Hf O Hf O O O O Al O P Al P O P P O O O O O P O O O O O O O O P", "tags": "00101010110110110010100000011110010101010110100010100010111100111010101121212222121221211112112121121212221122221211212211212212212211211112121111111111111111111111111111", "positions_angstrom": [[5.346, 7.885, 5.539], [6.791, 5.822, 5.94], [5.996, 0.545, 10.023], [0.037, 2.566, 6.755], [6.06, 6.433, 11.769], [3.437, 4.273, 8.174], [8.577, 5.533, 12.097], [1.665, 0.792, 5.787], [3.779, 8.967, 11.362], [6.486, 4.003, 12.468], [1.586, 2.216, 6.549], [7.255, 4.867, 9.976], [0.312, 9.292, 10.591], [2.336, 8.826, 7.285], [7.185, 10.207, 9.353], [1.733, 3.3, 10.034], [7.77, 0.373, 6.388], [4.191, 5.452, 5.915], [4.58, 6.618, 13.984], [1.474, 7.513, 7.762], [5.299, 1.753, 12.196], [8.383, 5.905, 6.209], [7.542, 0.557, 7.983], [5.347, 9.317, 7.735], [9.937, 8.491, 5.999], [5.214, 8.133, 8.85], [2.143, 9.734, 5.924], [0.322, 4.102, 12.081], [4.916, 8.68, 12.456], [4.11, 8.2, 9.961], [9.847, 10.484, 11.093], [5.153, 6.782, 7.935], [8.458, 3.424, 8.074], [2.013, 2.5, 12.631], [2.932, 2.97, 8.989], [3.644, 0.051, 11.081], [5.375, 6.476, 6.338], [6.997, 7.708, 13.879], [8.534, 5.994, 7.834], [2.376, 8.292, 11.768], [9.028, 3.075, 6.576], [7.942, 1.888, 12.872], [9.859, 4.946, 9.844], [8.937, 9.77, 6.088], [0.325, 6.744, 11.566], [9.098, 7.178, 5.462], [3.725, 9.862, 5.483], [1.899, 6.135, 6.982], [8.543, 10.414, 10.184], [8.52, 4.809, 8.944], [5.716, 7.389, 13.043], [2.922, 4.879, 6.743], [5.168, 9.394, 6.107], [10.449, 7.977, 7.453], [8.519, 0.585, 13.658], [0.84, 8.941, 5.22], [6.719, 8.606, 9.47], [0.084, 1.456, 10.985], [9.419, 10.227, 12.623], [1.057, 2.683, 11.357], [6.382, 10.398, 5.674], [2.355, 1.893, 7.935], [1.13, 7.922, 10.805], [4.136, 2.351, 9.854], [6.429, 2.506, 13.079], [8.192, 1.866, 5.879], [4.768, 1.201, 10.798], [2.261, 3.598, 5.951], [1.581, 7.326, 9.36], [8.988, 4.465, 5.724], [10.003, 5.385, 11.395], [7.073, 5.192, 11.574], [4.26, 2.571, 24.411], [9.448, 0.668, 20.559], [2.971, 4.324, 24.781], [6.45, 8.121, 18.039], [1.595, 4.323, 23.311], [0.473, 9.573, 23.014], [8.252, 6.066, 22.82], [8.247, 9.568, 22.82], [5.129, 6.78, 18.527], [4.257, 9.571, 24.411], [7.584, 2.375, 19.249], [5.726, 6.072, 23.013], [5.411, 7.821, 24.832], [9.7, 4.663, 20.757], [2.999, 9.571, 22.828], [7.438, 3.324, 17.504], [2.882, 4.039, 18.979], [2.958, 2.657, 20.769], [9.54, 5.608, 15.515], [8.217, 7.82, 24.772], [4.725, 2.139, 20.28], [0.233, 6.624, 19.217], [1.594, 7.824, 23.313], [10.534, 2.715, 19.386], [2.966, 0.821, 24.782], [5.996, 1.006, 19.396], [8.157, 7.407, 18.965], [4.263, 6.071, 24.409], [1.783, 1.085, 20.886], [6.846, 4.323, 23.306], [7.229, 4.331, 21.113], [10.658, 7.824, 24.836], [5.413, 4.322, 24.833], [2.969, 7.824, 24.784], [7.874, 1.067, 16.668], [1.755, 4.235, 21.185], [9.506, 9.571, 24.404], [3.003, 6.075, 22.827], [0.475, 2.574, 23.015], [5.722, 9.573, 23.016], [3.728, 5.133, 15.815], [9.507, 2.572, 24.404], [5.885, 0.756, 15.876], [0.532, 0.713, 19.335], [5.409, 0.822, 24.835], [4.166, 5.192, 17.886], [8.216, 0.824, 24.768], [10.656, 0.822, 24.832], [9.256, 6.561, 17.451], [7.074, 9.762, 19.047], [8.218, 4.325, 24.781], [7.054, 7.788, 21.201], [6.839, 0.823, 23.303], [8.249, 2.58, 22.82], [8.168, 9.487, 20.764], [0.478, 6.074, 23.02], [10.66, 4.321, 24.834], [6.945, 0.645, 21.184], [1.592, 0.823, 23.311], [9.507, 6.07, 24.406], [5.782, 1.821, 17.516], [8.419, 4.934, 18.32], [6.841, 7.823, 23.302], [0.401, 9.124, 19.335], [0.823, 4.565, 19.458], [7.602, 7.277, 16.523], [2.579, 6.608, 17.683], [3.001, 2.569, 22.829], [8.152, 6.065, 20.708], [5.723, 2.573, 23.015], [8.775, 2.823, 20.801], [0.407, 4.713, 17.306], [10.251, 0.631, 17.33], [9.069, 3.282, 16.233], [9.589, 0.94, 14.869], [7.436, 8.631, 15.299], [2.344, 0.729, 18.181], [9.202, 0.365, 16.298], [1.518, 3.892, 13.563], [10.168, 4.31, 16.004], [0.505, 7.668, 16.695], [3.362, 10.356, 17.501], [0.438, 7.856, 20.209], [2.59, 9.02, 17.029], [2.505, 5.329, 13.64], [9.635, 7.861, 21.052], [6.083, 9.248, 16.305], [2.542, 7.29, 15.251], [1.988, 7.616, 16.757], [6.011, 2.345, 14.615], [3.862, 0.423, 16.171], [1.651, 7.699, 21.045], [0.677, 3.695, 15.019], [5.834, 4.39, 17.346], [8.942, 9.372, 16.067], [7.262, 10.305, 14.306], [4.507, 9.982, 18.444], [3.354, 6.046, 14.692]]}, "run_times": ["melt and quench of 2 cells with the learned potential PET-MAD, 64 runs (170 atoms): 2,314 to 6,516 s each on 4 vCPUs (AMD EPYC, Intel Xeon).", "r²SCAN relaxation, 128 runs (170 atoms): 113 to 1,440 s each on 16 vCPUs (AMD EPYC, Intel Xeon).", "HSE06 single point, 3 runs (170 atoms): 576 to 967 s each on 16 vCPUs (AMD EPYC, Intel Xeon)."]}